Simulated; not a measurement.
{"formula": "BaAuScSe3", "space_group": "P2_1/m", "property": "refractive index and optical absorption", "method": {"name": "r²SCAN+rVV10 by independent particles, moved to HSE06's gap, without excitons, local fields, phonons or spin–orbit coupling", "program": "dft", "known_error": "In our tests on 54 crystals with direct gaps over 1.2 eV, it missed the refractive index measured below the gap by 3% on average, while Abbe numbers were about a quarter too high, and absorption near the edge was often only half the measured."}, "caution": "Some of these results are doubtful; see the notes after them.", "values": {"refractive_index_at_long_wavelengths": 2.86, "electronic_permittivity": 8.17, "refractive_index_at_589_nm": 3.18, "refractive_index_at_589_nm_by_polarisation": {"along b": 3.12, "at 3° from c": 3.15, "nearly perpendicular to the bc plane": 3.28}, "birefringence_at_long_wavelengths": 0.121, "birefringence_at_589_nm": 0.162, "abbe_number": null, "onset_of_direct_absorption_at_1_per_μm_eV": 0.93, "onset_above_band_gap_eV": 0.03, "onset_of_direct_absorption_at_10_per_μm_eV": 2.59, "direct_absorption_at_589_nm_per_μm": 4.8, "efficiency_of_an_ideal_solar_cell_0.5_μm_thick_by_direct_absorption_percent": 23.9}, "structure": {"cell": {"a": 8.203, "b": 4.094, "c": 9.461, "beta": 107.13}, "sites": [["Ba", "2e", 0.2203, 0.25, 0.2613], ["Au", "2e", 0.099, 0.25, 0.5937], ["Sc", "2e", 0.6807, 0.25, 0.1575], ["Se", "2e", 0.1026, 0.25, 0.8697], ["Se", "2e", 0.5489, 0.25, 0.8597], ["Se", "2e", 0.7159, 0.25, 0.4528]], "relaxed_in": "r²SCAN+rVV10", "starting_structure": "a calculated one from the Alexandria database"}, "ground_state": {"method": "r²SCAN+rVV10", "program": "dft", "energy_above_hull_meV_per_atom": 45, "magnetic_order": "none"}, "notes_on_the_results": {"notes": ["Every transition is moved up by 0.52 eV, which makes the least direct gap 0.90 eV, as in HSE06. That is also its band gap.", "The transition across r²SCAN+rVV10's least direct gap, at Γ, is weak: its Kane energy 2|p|²/m is 0.54 eV, as a mean over polarisations. The first transition at that point whose mean Kane energy is 1 eV or more lies 1.41 eV higher.", "Some polarisation reaches 1 per μm at 0.90 eV, and at 1.86 eV all of them do, a spread of 0.96 eV. The first polarisation lies along b and the last at 13° from c, 90° apart. In between, the strongest absorption falls back to 1.7 per μm, at 1.53 eV.", "Up to 8 eV, the mean ε₂, smoothed, has peaks of 0.73 at 1.1 eV, 9.1 at 4.8 eV and 7.7 at 6.8 eV.", "Light of 589 nm lies above the direct gap, so the index there is the real part of a complex one, which we haven't tested and which can change fast with the wavelength. The mean index rises by 0.1647 from 656 to 486 nm, for an Abbe number of 13.3, which doesn't count, since the crystal absorbs at or near those wavelengths.", "Sunlight (AM1.5G) offers 52.1 mA/cm² above the band gap of 0.90 eV, of which a film 500 nm thick on a mirror, with no reflection at its front, absorbs 42.7. With only the radiative loss of a perfect absorber with that gap, a film's efficiency would be 23.9%. That is as uncertain as the absorption near the edge.", "The shift exceeds the gap that it corrects, so the strength of the absorption near the edge is uncertain. If p, d or f levels of Au form a band edge, spin–orbit coupling mixes them, which can brighten a weak or forbidden transition, though not one that parity forbids, and can shrink the spread between polarisations.", "Spin–orbit coupling, which is left out, narrows the least direct gap by 0.05 eV, and may move the onsets by as much.", "The onsets share the error of HSE06's gap. In our tests on 27 semiconductors to which it gave under 1 eV, HSE06 missed the measured gap by 0.2 eV on average.", "The remaining notes are on the crystal's structure and ground state.", "In r²SCAN+rVV10, a gap as narrow as this crystal's is often half the real one, or less."]}, "run_times": {"this_property": ["HSE06 single point with band energies (12 atoms, 48 k-points, bands at 2 k-points): 52 s on 16 vCPUs (AMD EPYC).", "r²SCAN+rVV10 single point with independent-particle optics, 2 runs (12 atoms, 120 k-points): 19 s (1 k-point for the optics, 36 empty bands) and 10 min (76 empty bands) on 16 vCPUs (AMD EPYC).", "Together these used 3.1 vCPU-hours."]}}